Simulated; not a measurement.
{"formula": "BaHg2Tl2", "space_group": "P4_2/mnm", "property": "optical response and colour of a metal", "method": {"name": "r²SCAN", "program": "dft", "known_error": "In our tests on 21 metals, its reflectance near 633 nm missed the measured one by 4 percentage points in the median, but by 19 to 28 in copper, TiN and AuAl₂, and in an earlier test by 38 in VN."}, "notes": ["The spectrum is that of independent particles, without local fields or spin–orbit coupling. The free electrons' damping isn't calculated, but taken as 0.1 eV. The transitions between bands are smeared by 0.1 eV, and their lifetimes, which would smooth peaks and dips, are left out.", "A reflectance is a flat surface's at normal incidence, and the colour is that of its mirror reflection in daylight. They and ε are means over polarisations. The film is free-standing and has that mean ε, and the sunlight is AM1.5G. The sphere is far smaller than the wavelength, and a value for a range is a mean over photon energy.", "The lowest plasmon is taken as the first energy at which ε₁ rises through zero with an ε₂ under 2, or under 5 if that zero is sharp. The strongest peak of energy loss can lie far higher. Over 8 eV ε₁ often grazes zero, so the plasmon can be many eV wide, and another zero could have counted. Its energy hasn't been tested against measurement."], "caution": "The crystal's structure or ground state is in some doubt; see the notes after the results.", "structure": {"cell": {"a": 10.844, "c": 5.186}, "sites": [["Ba", "4f", 0.1497, 0.1497, 0], ["Hg", "4f", 0.4042, 0.4042, 0], ["Hg", "4g", 0.1834, 0.8166, 0], ["Tl", "8i", 0.1397, 0.5332, 0]], "relaxed_in": "r²SCAN", "starting_structure": "a measured one from the Crystallography Open Database"}, "values": {"unscreened_plasma_energy_of_free_electrons_eV": 2.78, "least_unscreened_plasma_energy_over_polarisations_eV": 2.44, "polarisation_of_plasmon_and_onset": "along c", "lowest_plasmon_eV": 8.69, "interband_onset_eV": null, "reflectance_percent": {"450 nm": 63, "550 nm": 65, "633 nm": 64, "650 nm": 64}, "permittivity_at_633_nm": {"ε1": -7.9, "ε2": 25}, "interband_ε2": {"0.5 eV": 73, "0.75 eV": 52, "1 eV": 40, "1.25 eV": 38, "1.5 eV": 33, "2 eV": 24, "3 eV": 12, "5 eV": 2.9}, "plasmonic_quality_−ε1/ε2_at_633_nm": 0.32, "colour_CIELAB": {"L*": 84, "a*": -1, "b*": 1, "C*": 1}, "sunlight_absorbed_by_an_opaque_piece_percent": 36, "daylight_through_a_10_nm_film_percent": 20, "width_of_hyperbolic_range_eV": 0.0, "absorption_of_a_small_sphere_in_water_um2_per_um3": {"400 to 700 nm": 14, "700 to 1350 nm": 4.2}, "mean_interband_ε2_from_800_to_2500_nm": 45}, "ground_state": {"method": "r²SCAN", "program": "dft", "energy_above_hull_meV_per_atom": 0, "magnetic_order": "none"}, "notes_on_the_results": {"notes": ["The free electrons' plasma energy is 2.78 eV (2.4 across c and 3.4 along c). The plasmon is given for light polarised along c, where the crystal conducts best. That polarisation's ε₁ first rises through zero at 1.26 eV, but with an ε₂ of 25 that is too damped to count as a plasmon. The lowest zero that is sharp, or has little loss, is the plasmon at 8.69 eV.", "For light polarised along c, the ε₂ of the transitions between bands is already over 1 at 0.3 eV, the lowest energy that is looked at, so no onset is given. A clear window, in which it stays under 1 just above the plasmon, is looked for only where the plasmon lies under 5 eV.", "The absorption of a small sphere of it in water has no strong, clear peak between 0.5 and 5 eV, but rises to 178 μm² per μm³ by 5 eV. The sphere's plasmon needs ε₁ near −3.5 and a small ε₂.", "From 0.35 eV to 1.26 eV, ε₁ is negative for one polarisation and positive for another, and that is the widest of several such stretches. But to count as hyperbolic it has to be larger in size than ε₂ in both, and no such range is 0.05 eV wide. Within that stretch it comes nearest at 0.54 eV, where ε is 16 + 69i across c and −22 + 92i along c.", "The remaining notes are on the crystal's structure and ground state.", "Its volume ends 5% larger than in the measured structure from which it began, which is beyond the usual error."]}, "run_times": {"this_property": ["r²SCAN single point with independent-particle optics (20 atoms, 108 k-points, 338 bands, k·p interpolation between the k-points): 5.1 min on 4 vCPUs (AMD EPYC)."]}}